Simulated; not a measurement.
{"formula": "BaPdBi2", "space_group": "Cmcm", "property": "optical response and colour of a metal", "method": {"name": "r²SCAN+rVV10", "program": "dft", "known_error": "In our tests on 21 metals, its reflectance near 633 nm missed the measured one by 4 percentage points in the median, but by 19 to 28 in copper, TiN and AuAl₂, and in an earlier test by 38 in VN."}, "notes": ["The spectrum is that of independent particles, without local fields or spin–orbit coupling. The free electrons' damping isn't calculated, but taken as 0.1 eV. The transitions between bands are smeared by 0.1 eV, and their lifetimes, which would smooth peaks and dips, are left out.", "A reflectance is a flat surface's at normal incidence, and the colour is that of its mirror reflection in daylight. They and ε are means over polarisations. The film is free-standing and has that mean ε, and the sunlight is AM1.5G. The sphere is far smaller than the wavelength, and a value for a range is a mean over photon energy.", "The lowest plasmon is taken as the first energy at which ε₁ rises through zero with an ε₂ under 2, or under 5 if that zero is sharp. The strongest peak of energy loss can lie far higher. Over 8 eV ε₁ often grazes zero, so the plasmon can be many eV wide, and another zero could have counted. Its energy hasn't been tested against measurement."], "structure": {"cell": {"a": 5.007, "b": 19.07, "c": 5.115}, "sites": [["Ba", "4c", 0, 0.1072, 0.25], ["Pd", "4c", 0, 0.3127, 0.25], ["Bi", "4c", 0, 0.4552, 0.25], ["Bi", "4c", 0, 0.7483, 0.25]], "relaxed_in": "r²SCAN+rVV10", "starting_structure": "a calculated one from the Alexandria database"}, "values": {"unscreened_plasma_energy_of_free_electrons_eV": 3.54, "least_unscreened_plasma_energy_over_polarisations_eV": 2.18, "polarisation_of_plasmon_and_onset": "along c", "lowest_plasmon_eV": 10.55, "interband_onset_eV": null, "reflectance_percent": {"450 nm": 41, "550 nm": 44, "633 nm": 51, "650 nm": 52}, "permittivity_at_633_nm": {"ε1": -1.1, "ε2": 13}, "interband_ε2": {"0.5 eV": 48, "0.75 eV": 36, "1 eV": 24, "1.25 eV": 17, "1.5 eV": 15, "2 eV": 12, "3 eV": 9.6, "5 eV": 7.3}, "plasmonic_quality_−ε1/ε2_at_633_nm": 0.09, "colour_CIELAB": {"L*": 73, "a*": 4, "b*": 4, "C*": 6}, "sunlight_absorbed_by_an_opaque_piece_percent": 46, "daylight_through_a_10_nm_film_percent": 37, "width_of_hyperbolic_range_eV": 0.0, "absorption_of_a_small_sphere_in_water_um2_per_um3": {"400 to 700 nm": 21, "700 to 1350 nm": 7.5}, "mean_interband_ε2_from_800_to_2500_nm": 26}, "ground_state": {"method": "r²SCAN+rVV10", "program": "dft", "energy_above_hull_meV_per_atom": 0, "magnetic_order": "none"}, "notes_on_the_results": {"notes": ["The free electrons' plasma energy is 3.54 eV (3.7 along a, 2.2 along b and 4.4 along c). The plasmon is given for light polarised along c, where the crystal conducts best. That polarisation's ε₁ first rises through zero at 3.59 eV, but with an ε₂ of 8.0 that is too damped to count as a plasmon. The lowest zero that is sharp, or has little loss, is the plasmon at 10.55 eV.", "For light polarised along c, the ε₂ of the transitions between bands is already over 1 at 0.3 eV, the lowest energy that is looked at, so no onset is given. A clear window, in which it stays under 1 just above the plasmon, is looked for only where the plasmon lies under 5 eV.", "At 633 nm, by axis, ε is −1.0 + 7.2i along a, 5.3 + 20i along b and −7.6 + 11i along c. Depending on the polarisation, it reflects 40% along a, 50% along b and 62% along c, a contrast of 21 points by the unrounded values.", "The absorption of a small sphere of it in water has no strong, clear peak between 0.5 and 5 eV, but rises to 64 μm² per μm³ by 5 eV. The sphere's plasmon needs ε₁ near −3.5 and a small ε₂.", "From 0.42 eV to 4.25 eV, ε₁ is negative for one polarisation and positive for another, and that is the widest of several such stretches. But to count as hyperbolic it has to be larger in size than ε₂ in both, and no such range is 0.05 eV wide. Within that stretch it comes nearest at 1.12 eV, where ε is −16 + 14i along a, 13 + 21i along b and −27 + 26i along c."]}, "run_times": {"this_property": ["r²SCAN+rVV10 single point with independent-particle optics (8 atoms, 280 k-points, 86 empty bands): 70 min on 4 vCPUs (AMD EPYC)."]}}